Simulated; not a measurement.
{"formula": "HoCuAs2", "space_group": "P4/nmm", "property": "Bader charges", "method": {"name": "r²SCAN, with Bader's analysis of the density", "program": "our DFT code", "known_error": "In our tests on ten compounds of lanthanides with 4f in the core, our DFT code's charge on the lanthanide was 0.03 to 0.08 e higher than VASP's, and no other element's differed by more."}, "notes": ["Sites are numbered by element in the order of the structure's list, and are given only where an element's atoms differ by 0.05 e or more.", "A Bader charge is not an oxidation state: in a salt it's usually smaller, and in an alloy it also counts how the atoms share the space.", "Our own script averages the atoms' charges, and gives any maximum of the density on a bond between two like atoms of a non-metal or metalloid to those atoms.", "Electrons between the atoms, as in an electride, count as an atom's unless the density has a maximum there.", "The remaining notes are on the crystal's structure and ground state.", "Ho is calculated as trivalent, with its 4f electrons held in the core, so their moment and levels are left out. Its PAW file is pslibrary's, regenerated with an added f projector that was set by agreement with VASP."], "structure": {"origin_choice": 2, "cell": {"a": 3.867, "c": 9.837}, "sites": [["Ho", "2c", 0.25, 0.25, 0.2645], ["Cu", "2a", 0.75, 0.25, 0], ["As", "2b", 0.75, 0.25, 0.5], ["As", "2c", 0.25, 0.25, 0.8405]], "relaxed_in": "r²SCAN", "starting_structure": "a calculated one from the Materials Project"}, "values": {"mean_charges_e": {"Ho": 1.68, "Cu": 0.11, "As": -0.89}, "charges_of_unlike_sites_e": {"As1": -0.64, "As2": -1.15}, "mean_basin_volumes_Å3": {"Ho": 15.6, "Cu": 12.8, "As": 22.6}}, "ground_state": {"method": "r²SCAN", "program": "our DFT code", "energy_above_hull_meV_per_atom": 0, "magnetic_order_without_4f_moments": "none"}, "run_times": {"this_property": ["Our DFT code, r²SCAN single point with Bader charges (8 atoms, 588 k-points): 29 s on 4 vCPUs (AMD EPYC)."]}}